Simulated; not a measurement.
{"formula": "CaPd3Ge2", "space_group": "P6/mmm", "property": "relaxed structure and formation energy", "method": {"name": "r²SCAN", "program": "dft", "known_error": "On alloys and other crystals with few anions or none in our tests, it missed measured formation enthalpies by 0.05 eV per atom and volumes by 1.5% on average. Its competing phases and elements may have used any of our builds. Put on one zero, their energies agreed within 0.13 meV per atom in nine of ten, but about one magnetic run in fifty ended in another state."}, "notes": ["A learned potential took the relaxation's first steps, and DFT finished it. No distortion of lower symmetry was looked for, except any that an order of spins or orbitals brings, so the crystal may be unstable against one.", "The hull is built from a list of measured and predicted phases of these elements, in the same method. Most of those were relaxed by a learned potential and then loosely by DFT, which in a few left the potential's cell as it was.", "In our tests the cohesive energies of 22 transition metals missed by 0.4 eV per atom on average, and a compound carries its elements' errors in proportion.", "The states at the Fermi level are averaged over about 0.1 eV.", "The formation energy is relative to fcc Ca, fcc Pd (ferromagnetic in r²SCAN, unlike the real metal; the moments lower that metal by about 10 meV per Pd atom) and diamond Ge."], "values": {"formation_energy_eV_per_atom": -0.656, "energy_above_hull_meV_per_atom": 61, "cohesive_energy_eV_per_atom": 4.35, "band_gap_eV": 0.0, "states_at_fermi_level_per_eV_per_atom": 0.43, "unenhanced_sommerfeld_coefficient_mJ_per_K2_per_mol_of_atoms": 1.02, "density_g_per_cm3": 7.72, "volume_Å3_per_atom": 18.08, "magnetic_order": "none", "dimensions_of_bonding": 3, "is_polar": false, "nearest_neighbours_Å": {"Pd–Ge": 2.54, "Ca–Ge": 3.29}, "neighbours": {"Ca": "6 Ge at 3.29 Å, 12 Pd at 3.44 Å and 2 Ca at 3.87 Å", "Pd": "4 Ge at 2.54 Å, 4 Pd at 2.85 Å and 4 Ca at 3.44 Å", "Ge": "6 Pd at 2.54 Å, 3 Ca at 3.29 Å and 3 Ge at 3.29 Å"}, "lowest_mixture_of_other_formulas": [{"formula": "CaPd5Ge3", "space_group": "Pnma", "share_of_atoms": 0.682, "formation_energy_eV_per_atom": -0.67, "structure_is_from": "OQMD"}, {"formula": "Ca5Pd6Ge6", "space_group": "Im-3m", "share_of_atoms": 0.258, "formation_energy_eV_per_atom": -0.825, "structure_is_from": "the Materials Project"}, {"formula": "CaPd2Ge", "space_group": "Pnma", "share_of_atoms": 0.061, "formation_energy_eV_per_atom": -0.793, "structure_is_from": "Alexandria"}], "energy_above_that_mixture_meV_per_atom": 61}, "structure": {"cell": {"a": 5.692, "c": 3.867}, "sites": [["Ca", "1a", 0, 0, 0], ["Pd", "3g", 0.5, 0, 0.5], ["Ge", "2c", "1/3", "2/3", 0]], "relaxed_in": "r²SCAN", "before_relaxation": {"source": "a calculated one from the Alexandria database", "space_group": "P6/mmm", "cell": {"a": 5.734, "c": 3.909}, "sites": [["Ca", "1a", 0, 0, 0], ["Pd", "3g", 0.5, 0, 0.5], ["Ge", "2c", "1/3", "2/3", 0]]}}, "notes_on_the_results": {"notes": ["Another structure of this formula, one from Alexandria in space group C2/m, lies 53 meV per atom below the crystal. That structure has a formation energy of −0.709 eV per atom and 17.7 Å³ per atom, and is listed with 18 atoms in its primitive cell. On its own mesh of k-points, that structure's gap is zero in r²SCAN.", "No lower state came from starting with parallel spins."]}, "run_times": {"relaxation_and_ground_state": ["The learned potential PET-MAD, first guess at the structure, which DFT may not use (6 atoms): 9 s on 4 vCPUs (AMD EPYC).", "r²SCAN single point, 5 runs (6 atoms): from 6 s (324 k-points, light settings) to 13 s (324 k-points, spin-polarised, light settings) on 4 vCPUs (Intel Xeon), summing to 53 s.", "r²SCAN relaxation (6 atoms, 490 k-points, 4 steps): 15 s on 4 vCPUs (Intel Xeon).", "r²SCAN single point with band energies (6 atoms, 490 k-points, bands at 185 k-points): 15 s on 4 vCPUs (Intel Xeon).", "Together these used 6.1 vCPU-minutes."]}}